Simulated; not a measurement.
{"formula": "K2Ca(CO3)2", "space_group": "R-3m", "property": "the elastic constants, and the bulk, shear and Young's moduli", "method": {"name": "small strains, starting from the crystal as relaxed in r²SCAN", "program": "our DFT code", "run_in": "r²SCAN", "as_run": ["Our DFT code strained the relaxed crystal, in r²SCAN."], "by_quantity": ["bulk modulus: r²SCAN, Hill's mean"], "in_general": "The cell is strained slightly along each independent direction, its atoms are relaxed, and the elastic constants are read from the stresses, in the ground state's own method and magnetic order. The moduli are Hill's means for a dense polycrystal at 0 K. They say how a perfect crystal gives at first, and nothing of when it yields or breaks. Our DFT code, VASP or ABINIT gives the forces and stresses, and our own scripts fit the constants to them. Outside our DFT code they also relax the atoms, and they correct VASP's stress for its cutoff."}, "notes": ["Our DFT code strained the relaxed crystal, in r²SCAN."], "caution": "Some of these results are doubtful; see the notes after them.", "values": {"bulk_modulus_in_GPa": 53, "shear_modulus_in_GPa": 24, "Young's_modulus_in_GPa": 63}, "structure": {"cell": {"a": 5.381, "c": 17.994}, "sites": [["K", "6c", 0, 0, 0.2088], ["Ca", "3a", 0, 0, 0], ["C", "6c", 0, 0, 0.4125], ["O", "18h", 0.1382, 0.8618, 0.5871]], "relaxed_in": "r²SCAN", "starting_structure": "a measured one from the Crystallography Open Database"}, "notes_on_the_results": {"notes": ["Elastic constants in GPa (atoms relaxed under strains of about 1%, x along a and y in the plane of a and b): C₁₁ = 129, C₁₂ = 41.2, C₁₃ = 32.6, C₃₃ = 54.4, C₄₄ = 13.6, C₁₄ = −5.0.", "A polycrystal, by Hill's mean: bulk modulus 53.2 GPa, shear modulus 24.0 GPa, Young's modulus 62.6 GPa, Poisson's ratio 0.30. The crystal is so anisotropic that the mean is only a rough guide, since Reuss's and Voigt's bounds put the shear modulus between 20.0 and 28.0 GPa."]}, "run_times": {"this_calculation": ["Our DFT code, r²SCAN relaxation in a fixed cell for the elastic constants, 4 runs (11 atoms, 196 k-points, 6 steps): 9 to 18 s each on 16 vCPUs (AMD EPYC), summing to 57 s.", "Our DFT code, r²SCAN relaxation in a fixed cell for the elastic constants (11 atoms, 196 k-points, 1 step): 9 s on 4 vCPUs (AMD EPYC).", "Together these used 16 vCPU-minutes."]}}